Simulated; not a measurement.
{"material": "VPt₂ on InP(110)", "family": "metallic compounds on III–V and II–VI semiconductors", "design": {"semiconductor": "InP", "face": "(110)", "contact": "VPt2"}, "name": "VPt₂ on InP(110)", "semiconductor": "InP", "semiconductor_face": "(110)", "contact": "VPt2", "contact_structure": "relaxed from COD 1538092", "contact_space_group": "Immm", "spin": "none, so any magnetic order is left out", "terminating_element": null, "segregated_element": null, "method": "Periodic cells of alternating semiconductor and contact, each with two interfaces and its own orientation of the contact, which takes the strain. The learned potential PET-MAD chose each cell's endings and arrangement. Our DFT code then relaxed all but the semiconductor's middle in r²SCAN (PAW, 480 eV). A barrier joins r²SCAN's Fermi level to the bulk's HSE06 band edges through the electrostatic potential in that middle, with spin–orbit coupling in the valence edge. It and the interface energy are means of the cell's two interfaces. The interface energy is against the bulk semiconductor and the strained contact, whose strain energy is the learned potential's, at the chemical potentials given, which are in the middle of any range that is left free, and against the pure element for any added atoms. That with no reservoir has each cell at the potentials that favour it least, of those that the two crystals allow. A relaxation has settled once its forces are under 0.12 eV/Å and the next step promises under 0.03 eV, or once they are under 0.35 eV/Å and two steps have gained under 0.03 eV.", "check_against_measurements": {"summary": "This method failed its comparison with measurements on such contacts. Against 47 published barriers of cleanly laid contacts on III–V crystals, nearly all pure metals and two on an antimony-covered face, it was 0.30 eV off (root mean square), and 0.19 eV too low on average. The difference between two contacts on one crystal was 0.22 eV off, which is worse than the 0.17 eV of predicting none, though the difference between two semiconductors under one metal did beat that. These compounds, the ordered alloys and interface energies are unchecked. So these values are this method's, and aren't known to be a real contact's.", "properties": {}}, "notes": ["every interface is clean and at 0 K; the search lets the outer 3 to 4 Å of each crystal mix, which for a reactive metal can take up most or all of the contact, as that may be only 11 Å thick", "the search is short and can miss the lowest arrangement, and the barriers have no image lowering or band bending", "the k-mesh is shifted to leave out the zone's centre, so states at a band's very edge aren't sampled; a negative barrier means that the Fermi level lies in the band, and its size is rough", "VASP supplied the band edges' small steps from the k-mesh to the true extrema, and the spin–orbit shift"], "caution": "Some of these results are doubtful; see the notes after them.", "electron_barrier_eV": 0.4, "hole_barrier_eV": 0.94, "hse06_band_gap_eV": 1.34, "interface_energy_J_per_m2": 0.64, "interface_energy_with_no_reservoir_J_per_m2": 1.03, "values_are": "means over the cells", "cells_without_a_result": 0, "barrier_standard_error_eV": 0.11, "barrier_standard_error_is": "from these cells' scatter", "chemical_potentials_against_the_elements_eV": {"In": -0.38, "P": -0.38, "V": -0.9, "Pt": -0.45}, "cells": [{"contact_face": "(001)", "contact_strains_percent": [3.7, 2.3], "area_angstrom2": 98.6, "formula": "In51P52Pt66V27", "electron_barrier_eV": 0.5, "hole_barrier_eV": 0.84, "interface_energy_J_per_m2": 0.54, "rough_electron_barriers_at_the_semiconductors_upper_and_lower_faces_from_the_field_in_its_middle_eV": [0.58, 0.41], "k_mesh": [4, 2, 1], "largest_force_eV_per_angstrom": 0.077, "relaxation_settled": true, "thickest_mixed_layer_angstrom": 2.5, "contact_atoms": 93, "contact_atoms_over_3.6_angstrom_from_the_semiconductors": 47, "structure_from_the_learned_potential": {"lattice_angstrom": [[8.349, 0.0, 0.0], [0.0, 11.807, 0.0], [-1.71, -4.56, 40.265]], "species": ["V", "V", "V", "V", "V", "V", "V", "V", "V", "Pt", "Pt", "Pt", "Pt", "Pt", "Pt", "Pt", "Pt", "P", "In", "P", "Pt", "P", "Pt", "In", "P", "Pt", "Pt", "Pt", "In", "Pt", "Pt", "Pt", "In", "In", "In", "P", "P", "P", "P", "In", "P", "P", "In", "P", "In", "P", "In", "In", "In", "In", "P", "P", "P", "In", "In", "P", "In", "In", "In", "In", "P", "P", "P", "P", "In", "In", "In", "In", "P", "P", "P", "P", "In", "In", "In", "In", "P", "P", "P", "P", "In", "In", "In", "In", "P", "P", "P", "P", "In", "In", "In", "In", "P", "P", "P", "P", "In", "In", "In", "In", "P", "P", "P", "P", "In", "In", "P", "P", "P", "P", "In", "In", "P", "P", "In", "In", "P", "P", "In", "In", "In", "In", "P", "In", "Pt", "In", "Pt", "Pt", "Pt", "Pt", "P", "P", "P", "Pt", "Pt", "Pt", "Pt", "Pt", "Pt", "Pt", "Pt", "Pt", "V", "V", "V", "V", "V", "V", "V", "V", "V", "Pt", "Pt", "Pt", "Pt", "Pt", "Pt", "Pt", "Pt", "Pt", "Pt", "Pt", "Pt", "Pt", "Pt", "Pt", "Pt", "Pt", "Pt", "V", "V", "V", "V", "V", "V", "V", "V", "V", "Pt", "Pt", "Pt", "Pt", "Pt", "Pt", "Pt", "Pt", "Pt", "Pt", "Pt", "Pt", "Pt", "Pt", "Pt", "Pt", "Pt", "Pt"], "cartesian_positions_angstrom": [[5.21, 3.004, -17.281], [2.118, 3.012, -17.23], [5.084, 10.712, -17.144], [7.932, 2.983, -17.164], [7.797, 6.831, -17.187], [2.428, 6.79, -17.178], [2.455, 10.712, -17.09], [5.063, 6.753, -17.09], [7.994, 10.701, -16.978], [6.497, 4.832, -15.76], [3.66, 8.53, -15.747], [0.946, 1.054, -15.573], [3.686, 4.564, -15.741], [0.934, 8.418, -15.589], [6.434, 8.595, -15.659], [0.938, 5.156, -15.682], [6.418, 1.465, -15.532], [6.484, 10.918, -15.143], [3.687, 1.744, -15.221], [1.568, 10.689, -14.944], [4.013, 11.02, -14.721], [0.127, 3.094, -14.791], [4.89, 6.592, -14.351], [7.642, 6.918, -13.932], [4.428, 4.478, -13.435], [6.465, 3.385, -13.422], [2.376, 3.399, -13.451], [1.766, 6.259, -13.263], [5.137, 9.044, -13.068], [2.285, 9.52, -13.049], [6.18, 11.713, -12.968], [0.21, 1.863, -12.612], [0.24, 10.973, -11.942], [8.385, 4.781, -11.878], [3.739, 11.518, -11.728], [2.242, 7.762, -11.594], [6.415, 1.817, -11.699], [2.304, 1.853, -11.689], [6.422, 7.453, -11.499], [4.231, 6.129, -11.332], [8.367, 10.374, -9.41], [4.116, 10.331, -9.426], [6.28, 8.93, -9.394], [4.222, 4.464, -9.384], [6.281, 2.924, -9.356], [8.383, 4.381, -9.366], [2.156, 2.952, -9.385], [2.019, 8.826, -9.275], [8.363, 11.826, -7.313], [4.164, 11.771, -7.332], [6.265, 7.41, -7.322], [2.112, 1.474, -7.308], [6.245, 1.447, -7.292], [8.329, 5.917, -7.311], [4.213, 5.902, -7.287], [2.099, 7.322, -7.251], [2.087, 2.952, -5.218], [2.087, 8.855, -5.218], [6.262, 2.952, -5.218], [6.262, 8.855, -5.218], [0.0, 10.331, -5.218], [0.0, 4.428, -5.218], [4.174, 10.331, -5.218], [4.174, 4.428, -5.218], [4.174, 5.904, -3.131], [4.174, 0.0, -3.131], [0.0, 5.904, -3.131], [0.0, 0.0, -3.131], [2.087, 1.476, -3.131], [2.087, 7.38, -3.131], [6.262, 1.476, -3.131], [6.262, 7.38, -3.131], [6.262, 8.855, -1.044], [6.262, 2.952, -1.044], [2.087, 8.855, -1.044], [2.087, 2.952, -1.044], [4.174, 4.428, -1.044], [4.174, 10.331, -1.044], [0.0, 4.428, -1.044], [0.0, 10.331, -1.044], [0.0, 0.0, 1.044], [0.0, 5.904, 1.044], [4.174, 0.0, 1.044], [4.174, 5.904, 1.044], [6.262, 7.38, 1.044], [6.262, 1.476, 1.044], [2.087, 7.38, 1.044], [2.087, 1.476, 1.044], [2.087, 2.952, 3.131], [2.087, 8.855, 3.131], [6.262, 2.952, 3.131], [6.262, 8.855, 3.131], [0.0, 10.331, 3.131], [0.0, 4.428, 3.131], [4.174, 10.331, 3.131], [4.174, 4.428, 3.131], [4.174, 5.904, 5.218], [4.174, 0.0, 5.218], [0.0, 5.904, 5.218], [0.0, 0.0, 5.218], [2.087, 1.476, 5.218], [2.087, 7.38, 5.218], [6.262, 1.476, 5.218], [6.262, 7.38, 5.218], [6.239, 9.055, 7.128], [2.062, 8.942, 7.195], [4.204, 4.305, 7.281], [8.364, 10.433, 7.348], [4.119, 10.436, 7.348], [-0.009, 4.342, 7.324], [2.09, 2.876, 7.405], [6.284, 2.797, 7.435], [6.202, 7.408, 8.973], [2.037, 7.209, 9.033], [4.184, 5.867, 9.278], [8.213, 5.879, 9.358], [6.316, 1.426, 9.635], [2.108, 1.55, 9.651], [0.02, 11.554, 9.707], [4.293, 11.578, 9.675], [2.466, 8.657, 10.973], [6.382, 8.426, 11.238], [5.463, 4.959, 11.487], [0.527, 2.551, 11.621], [6.188, 2.712, 11.591], [3.591, 2.299, 11.801], [3.561, 6.171, 12.194], [0.232, 10.179, 11.97], [4.376, 10.251, 11.975], [7.534, 5.908, 11.932], [1.335, 6.004, 12.77], [6.519, 10.738, 12.896], [2.258, 10.567, 13.008], [7.537, 0.954, 13.486], [2.015, 3.879, 13.57], [2.006, 0.979, 13.6], [4.783, 0.61, 13.677], [7.55, 8.145, 13.707], [1.982, 8.107, 13.648], [4.796, 8.086, 13.714], [4.874, 4.217, 13.714], [7.575, 3.922, 13.787], [0.497, 6.158, 15.044], [6.113, 10.087, 15.092], [3.442, 6.208, 15.034], [6.243, 6.187, 15.076], [3.465, 10.151, 15.048], [0.645, 10.136, 15.004], [6.088, 2.32, 15.209], [3.526, 2.339, 15.234], [0.608, 2.347, 15.272], [4.784, 4.313, 16.399], [4.799, 0.278, 16.362], [4.784, 8.157, 16.366], [2.016, 4.305, 16.328], [2.004, 0.289, 16.299], [2.0, 8.194, 16.325], [7.58, 4.278, 16.442], [7.593, 0.275, 16.245], [7.584, 8.191, 16.361], [3.396, 2.284, 17.782], [3.395, 10.133, 17.771], [3.39, 6.252, 17.795], [0.62, 2.261, 17.798], [0.619, 10.156, 17.762], [0.629, 6.246, 17.807], [6.184, 2.264, 17.79], [6.192, 10.144, 17.8], [6.191, 6.247, 17.82], [2.026, 0.3, 19.085], [1.981, 8.195, 19.116], [2.03, 4.27, 19.123], [7.562, 0.309, 19.086], [7.59, 8.176, 19.144], [7.585, 4.272, 19.16], [4.8, 0.304, 19.096], [4.81, 8.172, 19.14], [4.769, 4.278, 19.146], [3.401, 2.292, 20.443], [3.407, 10.103, 20.443], [3.389, 6.27, 20.474], [0.611, 2.304, 20.456], [0.61, 10.122, 20.454], [0.62, 6.242, 20.481], [6.181, 2.332, 20.455], [6.185, 10.099, 20.468], [6.179, 6.224, 20.513], [1.989, 0.306, 21.829], [2.004, 8.228, 22.07], [2.027, 4.239, 21.849], [7.552, 0.358, 21.832], [7.58, 8.146, 21.975], [7.591, 4.247, 21.958], [4.783, 0.334, 21.812], [4.785, 8.146, 22.026], [4.798, 4.264, 21.906]]}, "structure_relaxed_in_r2scan": {"lattice_angstrom": [[8.349, 0.0, 0.0], [0.0, 11.807, 0.0], [-1.705, -4.556, 40.282]], "species": ["V", "V", "V", "V", "V", "V", "V", "V", "V", "Pt", "Pt", "Pt", "Pt", "Pt", "Pt", "Pt", "Pt", "P", "In", "P", "Pt", "P", "Pt", "In", "P", "Pt", "Pt", "Pt", "In", "Pt", "Pt", "Pt", "In", "In", "In", "P", "P", "P", "P", "In", "P", "P", "In", "P", "In", "P", "In", "In", "In", "In", "P", "P", "P", "In", "In", "P", "In", "In", "In", "In", "P", "P", "P", "P", "In", "In", "In", "In", "P", "P", "P", "P", "In", "In", "In", "In", "P", "P", "P", "P", "In", "In", "In", "In", "P", "P", "P", "P", "In", "In", "In", "In", "P", "P", "P", "P", "In", "In", "In", "In", "P", "P", "P", "P", "In", "In", "P", "P", "P", "P", "In", "In", "P", "P", "In", "In", "P", "P", "In", "In", "In", "In", "P", "In", "Pt", "In", "Pt", "Pt", "Pt", "Pt", "P", "P", "P", "Pt", "Pt", "Pt", "Pt", "Pt", "Pt", "Pt", "Pt", "Pt", "V", "V", "V", "V", "V", "V", "V", "V", "V", "Pt", "Pt", "Pt", "Pt", "Pt", "Pt", "Pt", "Pt", "Pt", "Pt", "Pt", "Pt", "Pt", "Pt", "Pt", "Pt", "Pt", "Pt", "V", "V", "V", "V", "V", "V", "V", "V", "V", "Pt", "Pt", "Pt", "Pt", "Pt", "Pt", "Pt", "Pt", "Pt", "Pt", "Pt", "Pt", "Pt", "Pt", "Pt", "Pt", "Pt", "Pt"], "cartesian_positions_angstrom": [[5.153, 2.994, -17.302], [2.108, 3.004, -17.244], [5.078, 10.683, -17.175], [7.916, 2.941, -17.217], [7.819, 6.819, -17.174], [2.355, 6.81, -17.194], [2.386, 10.732, -17.103], [5.053, 6.754, -17.072], [7.915, 10.69, -17.017], [6.488, 4.703, -15.768], [3.636, 8.54, -15.771], [0.887, 1.059, -15.536], [3.688, 4.536, -15.758], [0.924, 8.43, -15.59], [6.405, 8.648, -15.682], [0.935, 5.118, -15.695], [6.39, 1.561, -15.523], [6.48, 10.996, -15.178], [3.627, 1.706, -15.246], [1.612, 10.69, -14.94], [4.061, 11.004, -14.709], [0.084, 3.135, -14.746], [4.898, 6.572, -14.441], [7.605, 6.94, -14.0], [4.421, 4.506, -13.426], [6.452, 3.43, -13.352], [2.388, 3.397, -13.445], [1.702, 6.247, -13.321], [5.1, 8.984, -13.091], [2.276, 9.514, -13.063], [6.192, 11.81, -13.029], [0.231, 1.763, -12.724], [0.233, 10.925, -11.978], [8.362, 4.854, -11.853], [3.77, 11.494, -11.755], [2.243, 7.707, -11.623], [6.488, 1.843, -11.681], [2.308, 1.829, -11.714], [6.474, 7.504, -11.477], [4.293, 6.158, -11.347], [8.37, 10.404, -9.425], [4.103, 10.329, -9.437], [6.285, 8.958, -9.368], [4.233, 4.474, -9.402], [6.298, 2.952, -9.326], [8.401, 4.386, -9.36], [2.17, 2.95, -9.404], [1.997, 8.814, -9.314], [8.374, 11.835, -7.314], [4.162, 11.768, -7.334], [6.267, 7.411, -7.319], [2.119, 1.485, -7.313], [6.248, 1.443, -7.292], [8.342, 5.931, -7.302], [4.212, 5.902, -7.294], [2.104, 7.34, -7.267], [2.087, 2.952, -5.218], [2.087, 8.855, -5.218], [6.262, 2.952, -5.218], [6.262, 8.855, -5.218], [0.0, 10.331, -5.218], [0.0, 4.428, -5.218], [4.174, 10.331, -5.218], [4.174, 4.428, -5.218], [4.174, 5.904, -3.131], [4.174, 0.0, -3.131], [0.0, 5.904, -3.131], [0.0, 0.0, -3.131], [2.087, 1.476, -3.131], [2.087, 7.38, -3.131], [6.262, 1.476, -3.131], [6.262, 7.38, -3.131], [6.262, 8.855, -1.044], [6.262, 2.952, -1.044], [2.087, 8.855, -1.044], [2.087, 2.952, -1.044], [4.174, 4.428, -1.044], [4.174, 10.331, -1.044], [0.0, 4.428, -1.044], [0.0, 10.331, -1.044], [0.0, 0.0, 1.044], [0.0, 5.904, 1.044], [4.174, 0.0, 1.044], [4.174, 5.904, 1.044], [6.262, 7.38, 1.044], [6.262, 1.476, 1.044], [2.087, 7.38, 1.044], [2.087, 1.476, 1.044], [2.087, 2.952, 3.131], [2.087, 8.855, 3.131], [6.262, 2.952, 3.131], [6.262, 8.855, 3.131], [0.0, 10.331, 3.131], [0.0, 4.428, 3.131], [4.174, 10.331, 3.131], [4.174, 4.428, 3.131], [4.174, 5.904, 5.218], [4.174, 0.0, 5.218], [0.0, 5.904, 5.218], [0.0, 0.0, 5.218], [2.087, 1.476, 5.218], [2.087, 7.38, 5.218], [6.262, 1.476, 5.218], [6.262, 7.38, 5.218], [6.261, 9.071, 7.125], [2.064, 8.979, 7.169], [4.202, 4.322, 7.297], [8.367, 10.464, 7.37], [4.134, 10.448, 7.346], [-0.01, 4.319, 7.29], [2.102, 2.865, 7.41], [6.272, 2.795, 7.432], [6.197, 7.437, 9.002], [2.044, 7.266, 9.022], [4.174, 5.905, 9.287], [8.23, 5.928, 9.232], [6.308, 1.454, 9.642], [2.098, 1.585, 9.707], [0.013, 11.558, 9.778], [4.278, 11.592, 9.681], [2.413, 8.682, 10.996], [6.351, 8.408, 11.297], [5.426, 4.991, 11.477], [0.552, 2.63, 11.644], [6.216, 2.814, 11.579], [3.651, 2.288, 11.899], [3.552, 6.165, 12.235], [0.206, 10.138, 12.058], [4.366, 10.248, 11.972], [7.565, 5.83, 11.793], [1.263, 6.008, 12.82], [6.492, 10.813, 12.91], [2.25, 10.562, 13.108], [7.495, 1.024, 13.45], [2.011, 3.889, 13.61], [1.98, 0.997, 13.602], [4.743, 0.484, 13.755], [7.551, 7.996, 13.72], [1.986, 8.096, 13.651], [4.786, 8.065, 13.74], [4.881, 4.274, 13.744], [7.564, 4.04, 13.823], [0.565, 6.172, 15.13], [6.107, 10.053, 15.074], [3.4, 6.187, 15.06], [6.169, 6.195, 15.161], [3.444, 10.108, 15.114], [0.634, 10.088, 15.046], [6.068, 2.332, 15.197], [3.55, 2.329, 15.23], [0.546, 2.354, 15.261], [4.758, 4.294, 16.424], [4.79, 0.278, 16.402], [4.775, 8.156, 16.394], [1.992, 4.266, 16.363], [1.986, 0.292, 16.305], [1.984, 8.165, 16.359], [7.566, 4.268, 16.479], [7.577, 0.246, 16.21], [7.571, 8.182, 16.373], [3.375, 2.265, 17.787], [3.371, 10.143, 17.791], [3.364, 6.229, 17.809], [0.596, 2.222, 17.792], [0.603, 10.152, 17.79], [0.616, 6.226, 17.845], [6.174, 2.251, 17.798], [6.181, 10.145, 17.812], [6.172, 6.243, 17.838], [1.998, 0.293, 19.091], [1.963, 8.19, 19.117], [2.015, 4.255, 19.141], [7.523, 0.29, 19.1], [7.564, 8.168, 19.158], [7.568, 4.268, 19.166], [4.8, 0.297, 19.118], [4.802, 8.171, 19.152], [4.748, 4.262, 19.158], [3.388, 2.269, 20.443], [3.392, 10.095, 20.457], [3.376, 6.251, 20.482], [0.594, 2.3, 20.456], [0.596, 10.108, 20.481], [0.611, 6.254, 20.498], [6.166, 2.321, 20.469], [6.168, 10.097, 20.483], [6.17, 6.209, 20.517], [1.968, 0.326, 21.852], [1.988, 8.219, 22.064], [2.012, 4.234, 21.86], [7.54, 0.342, 21.843], [7.575, 8.128, 22.008], [7.58, 4.244, 21.968], [4.779, 0.329, 21.845], [4.768, 8.139, 22.03], [4.784, 4.236, 21.907]]}}, {"contact_face": "(001)", "contact_strains_percent": [3.7, 2.3], "area_angstrom2": 98.6, "formula": "In56P56Pt67V27", "electron_barrier_eV": 0.43, "hole_barrier_eV": 0.91, "interface_energy_J_per_m2": 0.62, "rough_electron_barriers_at_the_semiconductors_upper_and_lower_faces_from_the_field_in_its_middle_eV": [0.33, 0.53], "k_mesh": [4, 2, 1], "largest_force_eV_per_angstrom": 0.115, "relaxation_settled": true, "thickest_mixed_layer_angstrom": 2.0, "contact_atoms": 94, "contact_atoms_over_3.6_angstrom_from_the_semiconductors": 53, "structure_from_the_learned_potential": {"lattice_angstrom": [[8.349, 0.0, 0.0], [0.0, 11.807, 0.0], [2.864, 3.535, 42.789]], "species": ["V", "V", "V", "V", "V", "V", "V", "V", "V", "Pt", "Pt", "Pt", "Pt", "Pt", "Pt", "Pt", "Pt", "Pt", "Pt", "In", "In", "In", "Pt", "P", "P", "Pt", "P", "P", "Pt", "Pt", "In", "Pt", "In", "P", "In", "P", "P", "In", "P", "In", "In", "P", "P", "P", "In", "In", "In", "P", "P", "In", "In", "In", "P", "P", "P", "In", "In", "In", "In", "In", "P", "P", "P", "P", "In", "In", "In", "In", "P", "P", "P", "P", "In", "In", "In", "In", "P", "P", "P", "P", "In", "In", "In", "In", "P", "P", "P", "P", "In", "In", "In", "In", "P", "P", "P", "P", "In", "In", "In", "In", "P", "P", "P", "P", "In", "In", "P", "P", "P", "In", "In", "P", "In", "P", "P", "In", "In", "P", "P", "In", "In", "P", "P", "In", "In", "P", "In", "P", "P", "Pt", "Pt", "Pt", "P", "Pt", "Pt", "P", "In", "In", "Pt", "Pt", "In", "P", "In", "Pt", "Pt", "Pt", "Pt", "Pt", "Pt", "Pt", "Pt", "Pt", "V", "V", "V", "V", "V", "V", "V", "V", "V", "Pt", "Pt", "Pt", "Pt", "Pt", "Pt", "Pt", "Pt", "Pt", "Pt", "Pt", "Pt", "Pt", "Pt", "Pt", "Pt", "Pt", "Pt", "V", "V", "V", "V", "V", "V", "V", "V", "V", "Pt", "Pt", "Pt", "Pt", "Pt", "Pt", "Pt", "Pt", "Pt", "Pt", "Pt", "Pt", "Pt", "Pt", "Pt", "Pt", "Pt", "Pt"], "cartesian_positions_angstrom": [[1.744, 4.867, -17.476], [2.743, 1.954, -17.456], [4.539, 8.724, -17.454], [7.378, 0.859, -17.412], [0.813, 7.402, -17.406], [6.454, 3.393, -17.388], [3.613, 11.304, -17.387], [8.219, 9.94, -17.358], [5.462, 5.986, -17.309], [2.178, 9.292, -16.046], [0.753, 2.874, -16.077], [5.116, 1.464, -16.014], [3.158, 6.687, -16.017], [5.862, 10.593, -15.977], [6.834, 7.945, -15.956], [7.866, 5.329, -15.933], [1.264, 0.118, -15.944], [3.824, 3.933, -15.916], [5.458, 5.76, -14.488], [7.415, 1.631, -14.414], [4.544, 8.3, -14.309], [1.823, 5.139, -14.259], [3.522, 0.031, -14.244], [4.075, 2.384, -14.134], [1.724, 10.358, -14.011], [7.8, 10.802, -13.947], [7.438, 4.935, -13.627], [5.444, 10.582, -13.629], [1.926, 7.996, -13.674], [1.87, 2.473, -13.68], [7.6, 8.152, -13.38], [5.814, 3.38, -13.043], [4.474, 5.638, -11.76], [2.219, 7.086, -11.59], [8.223, 0.072, -11.522], [1.939, 1.6, -11.528], [6.167, 1.702, -11.446], [4.088, 0.196, -11.463], [6.375, 7.379, -11.291], [0.045, 5.803, -11.181], [2.127, 8.776, -9.569], [4.165, 10.347, -9.494], [0.057, 10.348, -9.46], [4.186, 4.473, -9.42], [2.133, 2.963, -9.393], [6.294, 8.946, -9.336], [6.201, 2.95, -9.258], [8.346, 4.312, -9.19], [2.088, 7.429, -7.35], [4.16, 11.76, -7.334], [0.045, 11.789, -7.326], [4.154, 5.922, -7.319], [2.119, 1.471, -7.309], [6.248, 7.404, -7.292], [6.266, 1.401, -7.256], [8.353, 5.96, -7.253], [2.087, 2.952, -5.218], [2.087, 8.855, -5.218], [6.262, 2.952, -5.218], [6.262, 8.855, -5.218], [0.0, 10.331, -5.218], [0.0, 4.428, -5.218], [4.174, 10.331, -5.218], [4.174, 4.428, -5.218], [4.174, 5.904, -3.131], [4.174, 0.0, -3.131], [0.0, 5.904, -3.131], [0.0, 0.0, -3.131], [2.087, 1.476, -3.131], [2.087, 7.38, -3.131], [6.262, 1.476, -3.131], [6.262, 7.38, -3.131], [6.262, 8.855, -1.044], [6.262, 2.952, -1.044], [2.087, 8.855, -1.044], [2.087, 2.952, -1.044], [4.174, 4.428, -1.044], [4.174, 10.331, -1.044], [0.0, 4.428, -1.044], [0.0, 10.331, -1.044], [0.0, 0.0, 1.044], [0.0, 5.904, 1.044], [4.174, 0.0, 1.044], [4.174, 5.904, 1.044], [6.262, 7.38, 1.044], [6.262, 1.476, 1.044], [2.087, 7.38, 1.044], [2.087, 1.476, 1.044], [2.087, 2.952, 3.131], [2.087, 8.855, 3.131], [6.262, 2.952, 3.131], [6.262, 8.855, 3.131], [0.0, 10.331, 3.131], [0.0, 4.428, 3.131], [4.174, 10.331, 3.131], [4.174, 4.428, 3.131], [4.174, 5.904, 5.218], [4.174, 0.0, 5.218], [0.0, 5.904, 5.218], [0.0, 0.0, 5.218], [2.087, 1.476, 5.218], [2.087, 7.38, 5.218], [6.262, 1.476, 5.218], [6.262, 7.38, 5.218], [6.256, 8.937, 7.238], [2.083, 8.879, 7.272], [4.159, 10.353, 7.281], [4.175, 4.39, 7.301], [8.331, 4.373, 7.314], [6.246, 2.894, 7.342], [2.093, 2.919, 7.336], [0.018, 10.369, 7.344], [8.201, 6.026, 9.227], [6.134, 7.475, 9.281], [2.05, 7.331, 9.28], [4.154, 5.885, 9.37], [4.178, 11.721, 9.43], [6.291, 1.369, 9.427], [2.129, 1.428, 9.436], [0.04, 11.736, 9.541], [1.919, 8.627, 11.469], [4.07, 10.139, 11.44], [4.478, 4.455, 11.462], [6.323, 8.617, 11.566], [6.39, 2.805, 11.515], [8.278, 10.257, 11.629], [2.67, 2.672, 11.593], [7.885, 5.446, 11.752], [1.669, 5.534, 12.135], [0.347, 3.424, 12.72], [5.304, 10.758, 13.342], [7.221, 6.851, 13.436], [4.848, 1.27, 13.635], [1.699, 7.207, 13.769], [8.151, 10.894, 13.895], [8.414, 1.414, 13.914], [2.656, 10.878, 13.774], [5.207, 5.168, 13.906], [2.584, 1.794, 14.134], [6.498, 2.756, 14.458], [4.717, 8.288, 14.358], [0.18, 8.732, 14.77], [1.878, 4.533, 14.679], [7.735, 5.01, 15.875], [2.365, 8.975, 15.876], [3.481, 6.396, 15.897], [4.193, 3.659, 15.93], [4.958, 1.004, 15.95], [6.064, 10.329, 15.949], [0.468, 2.353, 16.007], [6.858, 7.622, 16.006], [1.402, 11.598, 16.043], [6.497, 2.974, 17.288], [2.767, 1.7, 17.364], [0.946, 6.892, 17.272], [3.712, 10.882, 17.367], [7.374, 0.456, 17.354], [5.562, 5.576, 17.375], [8.332, 9.608, 17.289], [4.63, 8.394, 17.4], [1.838, 4.404, 17.451], [3.253, 6.331, 18.581], [7.87, 4.997, 18.586], [4.158, 3.682, 18.612], [2.281, 8.921, 18.574], [6.961, 7.614, 18.629], [1.371, 11.554, 18.667], [6.044, 10.254, 18.624], [0.456, 2.394, 18.653], [5.086, 1.067, 18.624], [0.928, 6.955, 20.018], [5.55, 5.652, 20.028], [1.868, 4.354, 20.054], [8.335, 9.578, 20.035], [4.633, 8.288, 20.031], [7.409, 0.418, 20.036], [3.7, 10.89, 20.034], [6.482, 3.036, 20.041], [2.772, 1.714, 20.047], [6.962, 7.587, 21.38], [3.249, 6.345, 21.36], [7.886, 4.992, 21.357], [6.024, 10.284, 21.373], [2.305, 8.926, 21.358], [5.086, 1.07, 21.369], [1.383, 11.52, 21.376], [4.177, 3.647, 21.377], [0.451, 2.412, 21.374], [0.924, 6.967, 22.715], [5.568, 5.648, 22.71], [1.864, 4.339, 22.716], [8.338, 9.576, 22.709], [4.647, 8.289, 22.704], [7.426, 0.421, 22.707], [3.69, 10.89, 22.726], [6.494, 3.032, 22.72], [2.752, 1.694, 22.73], [6.963, 7.612, 24.178], [3.244, 6.323, 24.088], [7.904, 4.992, 24.116], [6.052, 10.252, 24.115], [2.288, 8.939, 24.173], [5.09, 1.06, 24.111], [1.35, 11.539, 24.156], [4.151, 3.664, 24.14], [0.475, 2.38, 24.158]]}, "structure_relaxed_in_r2scan": {"lattice_angstrom": [[8.349, 0.0, 0.0], [0.0, 11.807, 0.0], [2.848, 3.543, 42.779]], "species": ["V", "V", "V", "V", "V", "V", "V", "V", "V", "Pt", "Pt", "Pt", "Pt", "Pt", "Pt", "Pt", "Pt", "Pt", "Pt", "In", "In", "In", "Pt", "P", "P", "Pt", "P", "P", "Pt", "Pt", "In", "Pt", "In", "P", "In", "P", "P", "In", "P", "In", "In", "P", "P", "P", "In", "In", "In", "P", "P", "In", "In", "In", "P", "P", "P", "In", "In", "In", "In", "In", "P", "P", "P", "P", "In", "In", "In", "In", "P", "P", "P", "P", "In", "In", "In", "In", "P", "P", "P", "P", "In", "In", "In", "In", "P", "P", "P", "P", "In", "In", "In", "In", "P", "P", "P", "P", "In", "In", "In", "In", "P", "P", "P", "P", "In", "In", "P", "P", "P", "In", "In", "P", "In", "P", "P", "In", "In", "P", "P", "In", "In", "P", "P", "In", "In", "P", "In", "P", "P", "Pt", "Pt", "Pt", "P", "Pt", "Pt", "P", "In", "In", "Pt", "Pt", "In", "P", "In", "Pt", "Pt", "Pt", "Pt", "Pt", "Pt", "Pt", "Pt", "Pt", "V", "V", "V", "V", "V", "V", "V", "V", "V", "Pt", "Pt", "Pt", "Pt", "Pt", "Pt", "Pt", "Pt", "Pt", "Pt", "Pt", "Pt", "Pt", "Pt", "Pt", "Pt", "Pt", "Pt", "V", "V", "V", "V", "V", "V", "V", "V", "V", "Pt", "Pt", "Pt", "Pt", "Pt", "Pt", "Pt", "Pt", "Pt", "Pt", "Pt", "Pt", "Pt", "Pt", "Pt", "Pt", "Pt", "Pt"], "cartesian_positions_angstrom": [[1.752, 4.871, -17.442], [2.749, 1.956, -17.454], [4.571, 8.769, -17.448], [7.396, 0.86, -17.411], [0.855, 7.36, -17.37], [6.454, 3.399, -17.353], [3.625, 11.333, -17.4], [8.244, 9.916, -17.357], [5.49, 5.957, -17.304], [2.25, 9.289, -16.041], [0.741, 2.842, -16.068], [5.106, 1.467, -16.028], [3.245, 6.71, -16.017], [5.859, 10.604, -15.989], [6.872, 7.968, -15.948], [7.841, 5.304, -15.897], [1.266, 0.082, -15.963], [3.808, 3.944, -15.916], [5.455, 5.7, -14.49], [7.404, 1.584, -14.459], [4.57, 8.29, -14.285], [1.822, 5.181, -14.305], [3.502, 0.023, -14.262], [4.015, 2.374, -14.175], [1.7, 10.37, -14.042], [7.791, 10.783, -13.934], [7.445, 4.904, -13.604], [5.42, 10.581, -13.663], [1.925, 8.015, -13.669], [1.846, 2.562, -13.642], [7.601, 8.12, -13.382], [5.799, 3.322, -13.107], [4.469, 5.635, -11.787], [2.199, 7.079, -11.583], [8.215, 0.066, -11.514], [1.924, 1.628, -11.505], [6.158, 1.685, -11.462], [4.058, 0.197, -11.494], [6.366, 7.374, -11.288], [0.03, 5.786, -11.178], [2.124, 8.773, -9.565], [4.156, 10.353, -9.508], [0.062, 10.352, -9.452], [4.183, 4.487, -9.432], [2.134, 2.973, -9.367], [6.295, 8.956, -9.338], [6.19, 2.949, -9.27], [8.333, 4.31, -9.187], [2.086, 7.426, -7.349], [4.158, 11.755, -7.339], [0.049, 11.793, -7.326], [4.154, 5.925, -7.323], [2.121, 1.47, -7.297], [6.242, 7.411, -7.295], [6.261, 1.4, -7.264], [8.347, 5.967, -7.258], [2.087, 2.952, -5.218], [2.087, 8.855, -5.218], [6.262, 2.952, -5.218], [6.262, 8.855, -5.218], [0.0, 10.331, -5.218], [0.0, 4.428, -5.218], [4.174, 10.331, -5.218], [4.174, 4.428, -5.218], [4.174, 5.904, -3.131], [4.174, 0.0, -3.131], [0.0, 5.904, -3.131], [0.0, 0.0, -3.131], [2.087, 1.476, -3.131], [2.087, 7.38, -3.131], [6.262, 1.476, -3.131], [6.262, 7.38, -3.131], [6.262, 8.855, -1.044], [6.262, 2.952, -1.044], [2.087, 8.855, -1.044], [2.087, 2.952, -1.044], [4.174, 4.428, -1.044], [4.174, 10.331, -1.044], [0.0, 4.428, -1.044], [0.0, 10.331, -1.044], [0.0, 0.0, 1.044], [0.0, 5.904, 1.044], [4.174, 0.0, 1.044], [4.174, 5.904, 1.044], [6.262, 7.38, 1.044], [6.262, 1.476, 1.044], [2.087, 7.38, 1.044], [2.087, 1.476, 1.044], [2.087, 2.952, 3.131], [2.087, 8.855, 3.131], [6.262, 2.952, 3.131], [6.262, 8.855, 3.131], [0.0, 10.331, 3.131], [0.0, 4.428, 3.131], [4.174, 10.331, 3.131], [4.174, 4.428, 3.131], [4.174, 5.904, 5.218], [4.174, 0.0, 5.218], [0.0, 5.904, 5.218], [0.0, 0.0, 5.218], [2.087, 1.476, 5.218], [2.087, 7.38, 5.218], [6.262, 1.476, 5.218], [6.262, 7.38, 5.218], [6.261, 8.935, 7.239], [2.086, 8.874, 7.279], [4.162, 10.348, 7.283], [4.177, 4.381, 7.288], [8.328, 4.362, 7.305], [6.242, 2.887, 7.346], [2.098, 2.914, 7.338], [0.019, 10.366, 7.34], [8.198, 6.022, 9.205], [6.129, 7.458, 9.279], [2.052, 7.3, 9.272], [4.162, 5.848, 9.367], [4.188, 11.71, 9.437], [6.293, 1.379, 9.447], [2.134, 1.417, 9.432], [0.038, 11.738, 9.534], [1.934, 8.607, 11.449], [4.073, 10.123, 11.452], [4.408, 4.441, 11.486], [6.311, 8.609, 11.566], [6.322, 2.785, 11.56], [8.295, 10.232, 11.585], [2.615, 2.639, 11.608], [7.813, 5.416, 11.732], [1.58, 5.519, 12.112], [0.309, 3.422, 12.731], [5.317, 10.745, 13.361], [7.2, 6.835, 13.435], [4.868, 1.257, 13.687], [1.762, 7.178, 13.743], [8.201, 10.885, 13.848], [8.428, 1.4, 13.945], [2.67, 10.877, 13.799], [5.175, 5.174, 13.943], [2.615, 1.802, 14.175], [6.513, 2.788, 14.498], [4.723, 8.287, 14.427], [0.2, 8.705, 14.62], [1.846, 4.525, 14.7], [7.706, 5.03, 15.884], [2.304, 8.969, 15.883], [3.43, 6.392, 15.91], [4.157, 3.649, 15.964], [4.983, 1.036, 15.984], [6.1, 10.35, 15.954], [0.492, 2.363, 16.016], [7.0, 7.698, 16.006], [1.373, 11.602, 16.053], [6.499, 3.008, 17.286], [2.787, 1.665, 17.383], [0.936, 6.908, 17.32], [3.73, 10.876, 17.358], [7.381, 0.469, 17.372], [5.548, 5.625, 17.362], [8.345, 9.674, 17.353], [4.63, 8.418, 17.375], [1.858, 4.413, 17.454], [3.257, 6.345, 18.585], [7.873, 5.004, 18.588], [4.174, 3.702, 18.633], [2.312, 8.941, 18.587], [6.946, 7.627, 18.627], [1.392, 11.569, 18.682], [6.037, 10.266, 18.634], [0.46, 2.404, 18.658], [5.107, 1.071, 18.646], [0.922, 6.976, 20.018], [5.56, 5.663, 20.026], [1.865, 4.376, 20.043], [8.342, 9.594, 20.031], [4.633, 8.295, 20.037], [7.422, 0.429, 20.038], [3.706, 10.903, 20.043], [6.487, 3.046, 20.047], [2.788, 1.736, 20.05], [6.954, 7.606, 21.388], [3.247, 6.366, 21.368], [7.883, 4.999, 21.353], [6.03, 10.288, 21.386], [2.302, 8.94, 21.368], [5.099, 1.061, 21.375], [1.392, 11.528, 21.389], [4.174, 3.655, 21.374], [0.458, 2.427, 21.371], [0.915, 6.987, 22.713], [5.565, 5.659, 22.707], [1.862, 4.353, 22.71], [8.35, 9.59, 22.708], [4.638, 8.299, 22.721], [7.438, 0.434, 22.713], [3.682, 10.898, 22.736], [6.491, 3.04, 22.721], [2.764, 1.707, 22.731], [6.962, 7.615, 24.17], [3.232, 6.327, 24.084], [7.898, 5.002, 24.103], [6.054, 10.265, 24.105], [2.295, 8.946, 24.189], [5.088, 1.068, 24.113], [1.353, 11.548, 24.167], [4.148, 3.68, 24.129], [0.492, 2.396, 24.139]]}}, {"contact_face": "(101)", "contact_strains_percent": [3.7, -5.1], "area_angstrom2": 49.3, "formula": "In26P27Pt30V12", "electron_barrier_eV": 0.59, "hole_barrier_eV": 0.75, "interface_energy_J_per_m2": 0.55, "rough_electron_barriers_at_the_semiconductors_upper_and_lower_faces_from_the_field_in_its_middle_eV": [0.71, 0.46], "k_mesh": [4, 4, 1], "largest_force_eV_per_angstrom": 0.086, "relaxation_settled": true, "thickest_mixed_layer_angstrom": 1.9, "contact_atoms": 42, "contact_atoms_over_3.6_angstrom_from_the_semiconductors": 22, "structure_from_the_learned_potential": {"lattice_angstrom": [[4.174, 5.904, 0.0], [-4.174, 5.904, 0.0], [3.055, -0.26, 39.49]], "species": ["Pt", "Pt", "Pt", "V", "V", "V", "Pt", "Pt", "Pt", "Pt", "Pt", "P", "P", "Pt", "P", "In", "In", "In", "P", "In", "P", "P", "In", "P", "In", "P", "In", "In", "P", "In", "In", "P", "P", "In", "In", "P", "P", "In", "In", "P", "P", "In", "In", "P", "P", "In", "In", "P", "P", "In", "In", "P", "P", "P", "In", "In", "P", "P", "In", "P", "In", "Pt", "In", "In", "Pt", "P", "Pt", "P", "Pt", "Pt", "Pt", "V", "V", "V", "Pt", "Pt", "Pt", "Pt", "Pt", "Pt", "V", "V", "V", "Pt", "Pt", "Pt", "Pt", "Pt", "Pt", "V", "V", "V", "Pt", "Pt", "Pt"], "cartesian_positions_angstrom": [[1.066, 5.288, -17.932], [-3.077, 7.172, -17.848], [1.031, 9.116, -17.81], [-0.538, 3.245, -17.222], [3.652, 5.202, -17.121], [-0.586, 7.168, -17.151], [2.035, 7.22, -16.143], [1.761, 3.427, -16.116], [-2.023, 4.917, -16.015], [0.564, 1.122, -15.158], [0.099, 8.927, -15.035], [2.121, 5.367, -14.88], [-1.087, 6.78, -14.86], [0.062, 4.769, -14.054], [-0.079, 11.012, -13.979], [-1.66, 2.73, -13.836], [1.629, 2.771, -13.253], [0.06, 5.827, -11.647], [2.082, 7.437, -11.552], [4.122, 5.915, -11.434], [-2.047, 7.275, -11.253], [0.021, 4.454, -9.439], [-2.056, 2.961, -9.442], [-0.003, 10.299, -9.394], [2.072, 2.956, -9.286], [2.095, 7.395, -7.334], [0.016, 5.899, -7.322], [4.165, 5.9, -7.308], [-2.085, 7.348, -7.255], [-2.087, 8.855, -5.218], [-2.087, 2.952, -5.218], [0.0, 10.331, -5.218], [0.0, 4.428, -5.218], [-4.174, 5.904, -3.131], [0.0, 5.904, -3.131], [-2.087, 7.38, -3.131], [2.087, 7.38, -3.131], [-2.087, 8.855, -1.044], [-2.087, 2.952, -1.044], [0.0, 10.331, -1.044], [0.0, 4.428, -1.044], [-4.174, 5.904, 1.044], [0.0, 5.904, 1.044], [-2.087, 7.38, 1.044], [2.087, 7.38, 1.044], [-2.087, 8.855, 3.131], [-2.087, 2.952, 3.131], [0.0, 10.331, 3.131], [0.0, 4.428, 3.131], [-4.174, 5.904, 5.218], [0.0, 5.904, 5.218], [-2.087, 7.38, 5.218], [2.087, 7.38, 5.218], [0.038, 4.399, 7.26], [-2.096, 3.011, 7.286], [-2.066, 8.823, 7.337], [-0.03, 10.354, 7.34], [-2.079, 7.219, 9.319], [0.07, 5.895, 9.341], [2.1, 7.486, 9.361], [4.099, 5.818, 9.543], [-1.514, 7.877, 11.451], [1.278, 4.563, 11.536], [1.67, 8.806, 11.547], [-0.255, 10.63, 12.038], [-3.274, 6.654, 12.448], [-0.192, 2.796, 12.948], [-0.204, 6.929, 13.246], [2.089, 6.738, 13.514], [-1.883, 4.961, 13.544], [-1.762, 9.041, 13.817], [0.63, 4.858, 14.72], [0.602, 1.008, 14.799], [0.668, 8.954, 14.752], [3.188, 5.032, 15.461], [-1.021, 6.91, 15.462], [-1.022, 2.981, 15.491], [1.465, 6.936, 16.332], [-2.684, 4.961, 16.336], [1.481, 3.001, 16.383], [-0.162, 1.037, 17.319], [-0.159, 4.954, 17.303], [-0.15, 8.904, 17.262], [-1.767, 6.933, 18.097], [2.393, 4.966, 18.113], [-1.777, 2.99, 18.113], [0.718, 6.926, 18.988], [-3.449, 4.969, 18.95], [0.71, 2.991, 19.012], [3.278, 6.93, 19.776], [-0.907, 4.962, 19.813], [-0.882, 8.903, 19.79], [-2.502, 6.945, 20.722], [1.619, 4.937, 20.755], [1.633, 8.906, 20.746]]}, "structure_relaxed_in_r2scan": {"lattice_angstrom": [[4.174, 5.904, 0.0], [-4.174, 5.904, 0.0], [3.036, -0.241, 39.499]], "species": ["Pt", "Pt", "Pt", "V", "V", "V", "Pt", "Pt", "Pt", "Pt", "Pt", "P", "P", "Pt", "P", "In", "In", "In", "P", "In", "P", "P", "In", "P", "In", "P", "In", "In", "P", "In", "In", "P", "P", "In", "In", "P", "P", "In", "In", "P", "P", "In", "In", "P", "P", "In", "In", "P", "P", "In", "In", "P", "P", "P", "In", "In", "P", "P", "In", "P", "In", "Pt", "In", "In", "Pt", "P", "Pt", "P", "Pt", "Pt", "Pt", "V", "V", "V", "Pt", "Pt", "Pt", "Pt", "Pt", "Pt", "V", "V", "V", "Pt", "Pt", "Pt", "Pt", "Pt", "Pt", "V", "V", "V", "Pt", "Pt", "Pt"], "cartesian_positions_angstrom": [[1.086, 5.279, -17.944], [-3.077, 7.177, -17.901], [1.047, 9.093, -17.829], [-0.53, 3.223, -17.252], [3.684, 5.208, -17.204], [-0.593, 7.146, -17.187], [2.048, 7.172, -16.16], [1.771, 3.441, -16.138], [-1.972, 4.978, -16.114], [0.569, 1.113, -15.205], [0.118, 8.926, -15.075], [2.12, 5.341, -14.873], [-1.115, 6.806, -14.869], [0.038, 4.784, -14.081], [-0.094, 10.996, -13.983], [-1.655, 2.718, -13.84], [1.576, 2.743, -13.257], [0.058, 5.821, -11.652], [2.077, 7.435, -11.553], [4.115, 5.914, -11.42], [-2.059, 7.278, -11.255], [0.008, 4.463, -9.434], [-2.055, 2.953, -9.433], [-0.006, 10.293, -9.386], [2.057, 2.964, -9.282], [2.09, 7.394, -7.33], [0.011, 5.899, -7.318], [4.164, 5.896, -7.308], [-2.091, 7.355, -7.259], [-2.087, 8.855, -5.218], [-2.087, 2.952, -5.218], [0.0, 10.331, -5.218], [0.0, 4.428, -5.218], [-4.174, 5.904, -3.131], [0.0, 5.904, -3.131], [-2.087, 7.38, -3.131], [2.087, 7.38, -3.131], [-2.087, 8.855, -1.044], [-2.087, 2.952, -1.044], [0.0, 10.331, -1.044], [0.0, 4.428, -1.044], [-4.174, 5.904, 1.044], [0.0, 5.904, 1.044], [-2.087, 7.38, 1.044], [2.087, 7.38, 1.044], [-2.087, 8.855, 3.131], [-2.087, 2.952, 3.131], [0.0, 10.331, 3.131], [0.0, 4.428, 3.131], [-4.174, 5.904, 5.218], [0.0, 5.904, 5.218], [-2.087, 7.38, 5.218], [2.087, 7.38, 5.218], [0.065, 4.375, 7.245], [-2.088, 3.01, 7.276], [-2.018, 8.815, 7.314], [-0.013, 10.373, 7.361], [-2.029, 7.215, 9.319], [0.14, 5.875, 9.306], [2.136, 7.506, 9.38], [4.141, 5.832, 9.584], [-1.371, 7.745, 11.481], [1.343, 4.52, 11.54], [1.589, 8.772, 11.568], [-0.23, 10.702, 12.12], [-3.218, 6.693, 12.438], [-0.21, 2.806, 12.921], [-0.173, 6.917, 13.337], [2.116, 6.81, 13.613], [-1.923, 4.931, 13.607], [-1.788, 9.025, 13.794], [0.602, 4.85, 14.681], [0.535, 1.022, 14.777], [0.61, 8.983, 14.738], [3.132, 5.024, 15.472], [-1.051, 6.911, 15.478], [-1.076, 3.0, 15.481], [1.435, 6.933, 16.387], [-2.747, 4.973, 16.381], [1.426, 3.008, 16.394], [-0.213, 1.036, 17.292], [-0.195, 4.967, 17.255], [-0.19, 8.887, 17.2], [-1.811, 6.943, 18.102], [2.368, 4.964, 18.102], [-1.806, 3.007, 18.101], [0.686, 6.935, 18.973], [-3.486, 4.976, 18.956], [0.677, 3.002, 19.004], [3.259, 6.94, 19.77], [-0.936, 4.963, 19.834], [-0.91, 8.911, 19.826], [-2.526, 6.947, 20.685], [1.617, 4.948, 20.702], [1.626, 8.906, 20.711]]}}, {"contact_face": "(110)", "contact_strains_percent": [1.1, -0.2], "area_angstrom2": 98.6, "formula": "In48P48Pt63V30", "electron_barrier_eV": 0.07, "hole_barrier_eV": 1.27, "interface_energy_J_per_m2": 0.85, "rough_electron_barriers_at_the_semiconductors_upper_and_lower_faces_from_the_field_in_its_middle_eV": [-0.05, 0.19], "k_mesh": [4, 2, 1], "largest_force_eV_per_angstrom": 0.114, "relaxation_settled": true, "thickest_mixed_layer_angstrom": 1.2, "contact_atoms": 93, "contact_atoms_over_3.6_angstrom_from_the_semiconductors": 59, "structure_from_the_learned_potential": {"lattice_angstrom": [[-8.349, 0.0, 0.0], [-4.174, -11.807, 0.0], [-1.834, -5.687, 38.511]], "species": ["V", "V", "V", "V", "V", "Pt", "Pt", "Pt", "Pt", "Pt", "Pt", "Pt", "Pt", "Pt", "Pt", "V", "V", "V", "V", "Pt", "Pt", "Pt", "Pt", "V", "Pt", "Pt", "Pt", "Pt", "Pt", "P", "P", "P", "P", "Pt", "Pt", "In", "In", "In", "Pt", "P", "P", "In", "In", "P", "In", "P", "In", "P", "P", "In", "In", "In", "P", "In", "P", "In", "In", "In", "In", "P", "P", "P", "P", "In", "In", "In", "In", "P", "P", "P", "P", "In", "In", "In", "In", "P", "P", "P", "P", "In", "In", "In", "In", "P", "P", "P", "P", "In", "In", "In", "In", "P", "P", "P", "P", "In", "In", "In", "In", "P", "P", "P", "P", "In", "In", "In", "P", "P", "In", "P", "P", "P", "In", "In", "P", "P", "P", "In", "In", "In", "In", "In", "In", "Pt", "In", "P", "P", "P", "P", "Pt", "Pt", "Pt", "Pt", "Pt", "Pt", "Pt", "Pt", "Pt", "Pt", "V", "V", "V", "V", "V", "Pt", "Pt", "Pt", "Pt", "Pt", "Pt", "Pt", "Pt", "Pt", "Pt", "V", "V", "V", "V", "V", "V", "V", "V", "V", "V", "Pt", "Pt", "Pt", "Pt", "Pt", "Pt", "Pt", "Pt", "Pt", "Pt", "V", "V", "V", "V", "V", "Pt", "Pt", "Pt", "Pt", "Pt", "Pt", "Pt", "Pt", "Pt", "Pt"], "cartesian_positions_angstrom": [[-2.212, -1.579, -15.922], [-2.226, -6.285, -15.903], [-6.414, -8.7, -15.851], [-10.517, -11.05, -15.87], [-6.445, -3.97, -15.855], [-9.255, -3.914, -15.87], [-5.06, -1.655, -15.852], [-7.765, -6.334, -15.847], [-7.765, -1.586, -15.855], [-3.649, -4.014, -15.828], [-3.54, -8.691, -15.791], [-5.077, -6.391, -15.8], [-4.982, -11.07, -15.803], [-9.195, -8.716, -15.745], [-7.699, -11.058, -15.721], [-6.406, -0.816, -13.848], [-2.392, -3.337, -13.8], [-6.484, -5.576, -13.73], [-10.57, -7.847, -13.72], [-9.226, -5.49, -13.694], [-3.668, -0.996, -13.639], [-11.823, -10.392, -13.612], [-5.115, -8.148, -13.553], [-6.011, -11.045, -13.547], [-3.652, -5.656, -13.535], [-8.002, -2.93, -13.511], [-5.186, -3.28, -13.488], [-7.86, -7.787, -13.463], [-8.914, -10.29, -13.288], [-1.348, -1.433, -12.654], [-6.688, -9.313, -12.174], [-10.58, -9.358, -11.951], [-6.726, -3.886, -11.828], [-8.001, -0.3, -11.579], [-3.082, -2.444, -11.419], [-5.032, -6.456, -11.401], [-2.051, -4.999, -11.338], [-5.232, -0.306, -11.337], [-7.727, -5.891, -11.306], [-8.361, -7.235, -9.504], [-8.207, -1.295, -9.478], [-6.45, -8.928, -9.462], [-10.442, -8.724, -9.421], [-4.213, -1.559, -9.384], [-6.33, -2.994, -9.345], [-4.3, -7.473, -9.234], [-1.78, -2.893, -9.199], [-10.386, -10.286, -7.366], [-6.251, -10.361, -7.347], [-8.37, -5.96, -7.312], [-12.461, -11.774, -7.316], [-4.154, -0.012, -7.31], [-6.311, -4.458, -7.286], [-4.223, -5.876, -7.266], [-2.094, -4.452, -7.261], [-6.262, -2.952, -5.218], [-2.087, -2.952, -5.218], [-6.262, -8.855, -5.218], [-10.436, -8.855, -5.218], [-8.349, -7.38, -5.218], [-4.174, -7.38, -5.218], [-4.174, -1.476, -5.218], [-8.349, -1.476, -5.218], [-4.174, 0.0, -3.131], [0.0, 0.0, -3.131], [-4.174, -5.904, -3.131], [-8.349, -5.904, -3.131], [-6.262, -4.428, -3.131], [-2.087, -4.428, -3.131], [-6.262, -10.331, -3.131], [-10.436, -10.331, -3.131], [-6.262, -8.855, -1.044], [-10.436, -8.855, -1.044], [-2.087, -2.952, -1.044], [-6.262, -2.952, -1.044], [-4.174, -1.476, -1.044], [-8.349, -1.476, -1.044], [-4.174, -7.38, -1.044], [-8.349, -7.38, -1.044], [-4.174, -5.904, 1.044], [-8.349, -5.904, 1.044], [0.0, 0.0, 1.044], [-4.174, 0.0, 1.044], [-6.262, -10.331, 1.044], [-10.436, -10.331, 1.044], [-2.087, -4.428, 1.044], [-6.262, -4.428, 1.044], [-2.087, -2.952, 3.131], [-6.262, -2.952, 3.131], [-10.436, -8.855, 3.131], [-6.262, -8.855, 3.131], [-4.174, -7.38, 3.131], [-8.349, -7.38, 3.131], [-8.349, -1.476, 3.131], [-4.174, -1.476, 3.131], [0.0, 0.0, 5.218], [-4.174, 0.0, 5.218], [-8.349, -5.904, 5.218], [-4.174, -5.904, 5.218], [-2.087, -4.428, 5.218], [-6.262, -4.428, 5.218], [-10.436, -10.331, 5.218], [-6.262, -10.331, 5.218], [-6.316, -2.882, 7.252], [-6.243, -8.866, 7.28], [-10.413, -8.897, 7.286], [-8.348, -7.443, 7.282], [-4.196, -1.472, 7.286], [-2.112, -2.928, 7.303], [-4.137, -7.419, 7.313], [-8.386, -1.402, 7.414], [-6.347, -4.528, 9.193], [-4.234, -5.876, 9.291], [-8.428, -5.976, 9.339], [-10.332, -10.332, 9.369], [-6.279, -10.303, 9.37], [-2.015, -4.349, 9.461], [-4.13, -0.152, 9.498], [-4.145, -11.704, 9.54], [-4.17, -2.317, 11.482], [-6.456, -8.889, 11.485], [-10.07, -8.95, 11.496], [-1.113, -2.89, 11.509], [-3.172, -5.057, 11.539], [-6.746, -3.824, 11.579], [-8.263, -6.692, 11.955], [-3.973, -7.24, 11.966], [-8.193, -0.023, 12.165], [-8.23, -11.374, 12.279], [-9.604, -5.644, 13.636], [-6.867, -5.653, 13.645], [-2.686, -3.285, 13.726], [-1.258, -0.943, 13.735], [-6.812, -10.357, 13.788], [-6.843, -0.935, 13.784], [-5.397, -7.974, 13.774], [-9.631, -10.37, 13.808], [-5.416, -3.256, 13.814], [-11.046, -8.004, 13.823], [-8.225, -8.034, 13.886], [-4.081, -5.61, 13.903], [-4.055, -10.351, 13.976], [-8.217, -3.331, 13.997], [-4.044, -0.99, 14.076], [-2.699, -4.921, 15.97], [-6.887, -7.259, 15.987], [-5.427, -4.906, 16.005], [-9.558, -7.262, 15.998], [-1.25, -2.536, 16.015], [-5.42, -9.607, 16.04], [-6.887, -2.529, 16.049], [-2.689, -0.177, 16.062], [-11.046, -9.624, 16.059], [-5.404, -0.183, 16.079], [-8.229, -4.919, 16.03], [-8.231, -0.164, 16.051], [-4.051, -7.276, 16.095], [-8.222, -9.66, 16.111], [-4.042, -2.61, 16.139], [-8.215, -6.439, 18.199], [-4.054, -8.822, 18.246], [-8.228, -11.199, 18.261], [-8.238, -1.732, 18.221], [-4.048, -4.112, 18.23], [-5.398, -6.474, 18.241], [-9.563, -8.829, 18.25], [-5.4, -11.192, 18.271], [-5.397, -1.775, 18.286], [-9.572, -4.109, 18.246], [-2.708, -6.466, 18.232], [-6.891, -8.825, 18.265], [-11.076, -11.209, 18.273], [-2.711, -1.761, 18.271], [-6.893, -4.114, 18.272], [-8.234, -8.102, 20.473], [-4.063, -10.454, 20.482], [-4.059, -0.985, 20.448], [-8.213, -3.38, 20.513], [-4.042, -5.716, 20.469], [-5.389, -8.077, 20.463], [-9.588, -10.434, 20.452], [-1.223, -1.003, 20.468], [-5.396, -3.373, 20.513], [-9.553, -5.702, 20.44], [-11.062, -8.056, 20.43], [-6.911, -10.45, 20.467], [-6.9, -1.016, 20.472], [-2.717, -3.342, 20.482], [-6.866, -5.719, 20.469]]}, "structure_relaxed_in_r2scan": {"lattice_angstrom": [[-8.349, 0.0, 0.0], [-4.174, -11.807, 0.0], [-1.776, -5.605, 38.546]], "species": ["V", "V", "V", "V", "V", "Pt", "Pt", "Pt", "Pt", "Pt", "Pt", "Pt", "Pt", "Pt", "Pt", "V", "V", "V", "V", "Pt", "Pt", "Pt", "Pt", "V", "Pt", "Pt", "Pt", "Pt", "Pt", "P", "P", "P", "P", "Pt", "Pt", "In", "In", "In", "Pt", "P", "P", "In", "In", "P", "In", "P", "In", "P", "P", "In", "In", "In", "P", "In", "P", "In", "In", "In", "In", "P", "P", "P", "P", "In", "In", "In", "In", "P", "P", "P", "P", "In", "In", "In", "In", "P", "P", "P", "P", "In", "In", "In", "In", "P", "P", "P", "P", "In", "In", "In", "In", "P", "P", "P", "P", "In", "In", "In", "In", "P", "P", "P", "P", "In", "In", "In", "P", "P", "In", "P", "P", "P", "In", "In", "P", "P", "P", "In", "In", "In", "In", "In", "In", "Pt", "In", "P", "P", "P", "P", "Pt", "Pt", "Pt", "Pt", "Pt", "Pt", "Pt", "Pt", "Pt", "Pt", "V", "V", "V", "V", "V", "Pt", "Pt", "Pt", "Pt", "Pt", "Pt", "Pt", "Pt", "Pt", "Pt", "V", "V", "V", "V", "V", "V", "V", "V", "V", "V", "Pt", "Pt", "Pt", "Pt", "Pt", "Pt", "Pt", "Pt", "Pt", "Pt", "V", "V", "V", "V", "V", "Pt", "Pt", "Pt", "Pt", "Pt", "Pt", "Pt", "Pt", "Pt", "Pt"], "cartesian_positions_angstrom": [[-2.234, -1.624, -15.917], [-2.253, -6.312, -15.937], [-6.435, -8.728, -15.825], [-10.617, -11.086, -15.869], [-6.466, -4.006, -15.808], [-9.243, -3.977, -15.886], [-5.083, -1.672, -15.86], [-7.769, -6.395, -15.876], [-7.808, -1.613, -15.866], [-3.619, -4.008, -15.846], [-3.593, -8.713, -15.808], [-5.096, -6.383, -15.838], [-5.044, -11.103, -15.846], [-9.253, -8.734, -15.819], [-7.761, -11.103, -15.861], [-6.447, -0.842, -13.875], [-2.282, -3.309, -13.8], [-6.468, -5.55, -13.75], [-10.566, -7.904, -13.743], [-9.199, -5.606, -13.721], [-3.502, -0.89, -13.673], [-11.994, -10.44, -13.615], [-5.019, -7.996, -13.548], [-6.356, -10.458, -13.77], [-3.612, -5.595, -13.6], [-7.943, -3.07, -13.545], [-5.128, -3.226, -13.509], [-7.786, -7.967, -13.521], [-9.169, -10.369, -13.54], [-1.556, -1.451, -12.542], [-6.42, -9.054, -11.984], [-10.661, -9.426, -12.0], [-6.641, -3.901, -11.822], [-8.012, -0.587, -11.735], [-3.229, -2.63, -11.432], [-4.966, -6.329, -11.374], [-1.999, -5.075, -11.372], [-5.242, -0.35, -11.419], [-7.718, -5.902, -11.328], [-8.333, -7.215, -9.485], [-8.237, -1.333, -9.508], [-6.361, -8.804, -9.312], [-10.384, -8.749, -9.467], [-4.247, -1.513, -9.389], [-6.34, -2.983, -9.336], [-4.202, -7.412, -9.238], [-1.868, -2.842, -9.204], [-10.378, -10.275, -7.373], [-6.231, -10.377, -7.314], [-8.375, -5.939, -7.308], [-12.437, -11.793, -7.346], [-4.157, -0.002, -7.306], [-6.301, -4.458, -7.279], [-4.197, -5.86, -7.257], [-2.089, -4.431, -7.259], [-6.262, -2.952, -5.218], [-2.087, -2.952, -5.218], [-6.262, -8.855, -5.218], [-10.436, -8.855, -5.218], [-8.349, -7.38, -5.218], [-4.174, -7.38, -5.218], [-4.174, -1.476, -5.218], [-8.349, -1.476, -5.218], [-4.174, 0.0, -3.131], [0.0, 0.0, -3.131], [-4.174, -5.904, -3.131], [-8.349, -5.904, -3.131], [-6.262, -4.428, -3.131], [-2.087, -4.428, -3.131], [-6.262, -10.331, -3.131], [-10.436, -10.331, -3.131], [-6.262, -8.855, -1.044], [-10.436, -8.855, -1.044], [-2.087, -2.952, -1.044], [-6.262, -2.952, -1.044], [-4.174, -1.476, -1.044], [-8.349, -1.476, -1.044], [-4.174, -7.38, -1.044], [-8.349, -7.38, -1.044], [-4.174, -5.904, 1.044], [-8.349, -5.904, 1.044], [0.0, 0.0, 1.044], [-4.174, 0.0, 1.044], [-6.262, -10.331, 1.044], [-10.436, -10.331, 1.044], [-2.087, -4.428, 1.044], [-6.262, -4.428, 1.044], [-2.087, -2.952, 3.131], [-6.262, -2.952, 3.131], [-10.436, -8.855, 3.131], [-6.262, -8.855, 3.131], [-4.174, -7.38, 3.131], [-8.349, -7.38, 3.131], [-8.349, -1.476, 3.131], [-4.174, -1.476, 3.131], [0.0, 0.0, 5.218], [-4.174, 0.0, 5.218], [-8.349, -5.904, 5.218], [-4.174, -5.904, 5.218], [-2.087, -4.428, 5.218], [-6.262, -4.428, 5.218], [-10.436, -10.331, 5.218], [-6.262, -10.331, 5.218], [-6.32, -2.888, 7.26], [-6.264, -8.872, 7.3], [-10.415, -8.88, 7.294], [-8.352, -7.417, 7.306], [-4.208, -1.471, 7.28], [-2.145, -2.945, 7.304], [-4.152, -7.413, 7.308], [-8.416, -1.445, 7.362], [-6.337, -4.494, 9.233], [-4.211, -5.824, 9.255], [-8.388, -5.978, 9.404], [-10.35, -10.416, 9.307], [-6.316, -10.316, 9.38], [-1.958, -4.327, 9.476], [-4.129, -0.222, 9.548], [-4.183, -11.744, 9.46], [-4.12, -2.347, 11.58], [-6.45, -8.97, 11.554], [-10.732, -9.467, 11.598], [-1.115, -2.984, 11.564], [-3.093, -5.165, 11.5], [-6.722, -3.79, 11.627], [-8.206, -6.654, 12.035], [-4.023, -7.24, 12.004], [-8.179, -0.041, 12.123], [-8.213, -11.368, 12.291], [-9.591, -5.641, 13.68], [-6.819, -5.64, 13.677], [-2.676, -3.284, 13.782], [-1.247, -0.935, 13.728], [-6.807, -10.368, 13.844], [-6.846, -0.926, 13.791], [-5.386, -7.974, 13.828], [-9.589, -10.379, 13.865], [-5.408, -3.234, 13.881], [-11.009, -7.992, 13.822], [-8.195, -8.008, 13.95], [-4.036, -5.613, 13.929], [-4.045, -10.378, 13.989], [-8.19, -3.305, 14.04], [-4.023, -0.949, 14.111], [-2.686, -4.892, 16.016], [-6.88, -7.226, 16.047], [-5.402, -4.884, 16.038], [-9.542, -7.239, 16.034], [-1.222, -2.501, 16.053], [-5.39, -9.582, 16.08], [-6.879, -2.489, 16.093], [-2.673, -0.156, 16.101], [-11.044, -9.6, 16.085], [-5.379, -0.159, 16.109], [-8.22, -4.874, 16.02], [-8.222, -0.135, 16.026], [-4.04, -7.25, 16.059], [-8.209, -9.63, 16.136], [-4.028, -2.583, 16.153], [-8.206, -6.426, 18.229], [-4.037, -8.795, 18.27], [-8.205, -11.146, 18.267], [-8.229, -1.71, 18.254], [-4.032, -4.071, 18.224], [-5.382, -6.456, 18.259], [-9.553, -8.801, 18.273], [-5.382, -11.164, 18.289], [-5.378, -1.735, 18.302], [-9.562, -4.084, 18.258], [-2.698, -6.456, 18.247], [-6.872, -8.802, 18.295], [-11.056, -11.182, 18.285], [-2.689, -1.734, 18.296], [-6.878, -4.09, 18.281], [-8.217, -8.059, 20.51], [-4.036, -10.43, 20.528], [-4.023, -0.976, 20.519], [-8.211, -3.342, 20.527], [-4.033, -5.679, 20.465], [-5.367, -8.03, 20.485], [-9.551, -10.401, 20.474], [-1.212, -0.958, 20.488], [-5.371, -3.325, 20.502], [-9.551, -5.684, 20.445], [-11.036, -8.024, 20.462], [-6.876, -10.392, 20.506], [-6.876, -0.976, 20.484], [-2.689, -3.317, 20.492], [-6.868, -5.686, 20.475]]}}], "notes_on_the_results": {"notes": ["at electron barriers under 0.09 eV the Fermi level is inside r²SCAN's own conduction band, whose electrons may hold the barrier up", "in 3 of its 4 cells the two crystals have mixed, so the interface isn't abrupt: the barrier there is that of the mixed layer found, and not of the contact's own crystal and face, and the interface energy includes the heat of that reaction, as far as this thin cell and short search let it go", "the search could add or remove atoms at the chemical potentials given, as if from a reservoir, and the interface energy includes what that gained; had the two crystals been their only source, with pure elements left over, the same cells would give 1.03 J/m², or less if those elements reacted in turn"]}, "run_times": ["structure search with the learned potential PET-MAD, 8 runs (95 to 206 atoms): 622 to 1,454 s each on 16 vCPUs (AMD EPYC, Intel Xeon).", "r²SCAN relaxation in our DFT code, 3 runs (95 to 196 atoms): 105 to 714 s each on 16 vCPUs (AMD EPYC, Intel Xeon).", "r²SCAN single point in our DFT code (196 atoms): 353 s on 60 vCPUs (AMD EPYC).", "r²SCAN relaxation in our DFT code (206 atoms): 144 s on 60 vCPUs (AMD EPYC).", "r²SCAN single point in our DFT code, 2 runs (189 to 206 atoms): 108 to 172 s each on 60 vCPUs (AMD EPYC).", "r²SCAN single point in our DFT code (95 atoms): 263 s on 16 vCPUs (Intel Xeon)."]}